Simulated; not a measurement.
{"formula": "Li3VO4·6H2O", "space_group": "R3", "property": "Bader charges", "method": {"name": "r²SCAN, with Bader's analysis of the density", "program": "our DFT code", "known_error": "In our tests on over 100 crystals, our DFT code's and VASP's mean charges of an element differed by 0.01 e in the median, and by about 0.3 e at most, in perchlorates, where our DFT code's match a calculation with all the electrons."}, "notes": ["Sites are numbered by element in the order of the structure's list, and are given only where an element's atoms differ by 0.05 e or more.", "A Bader charge is not an oxidation state: in a salt it's usually smaller, and in an alloy it also counts how the atoms share the space.", "Our own script averages the atoms' charges, and gives any maximum of the density on a bond between two like atoms of a non-metal or metalloid to those atoms.", "The remaining notes are on the crystal's structure and ground state.", "In a chromate or an alkali metal's vanadate, the gap in r²SCAN can be too wide, as four were by 15 to 23% in our tests."], "structure": {"cell": {"a": 9.581, "c": 8.663}, "sites": [["Li", "9b", 0.0385, 0.8146, 0], ["V", "3a", 0, 0, 0.564], ["O", "3a", 0, 0, 0.3662], ["O", "9b", 0.0102, 0.7609, 0.2242], ["O", "9b", 0.1646, 0.4624, 0.6022], ["O", "9b", 0.1822, 0.0344, 0.6323], ["H", "9b", 0.0017, 0.8491, 0.2767], ["H", "9b", 0.0854, 0.3462, 0.618], ["H", "9b", 0.1191, 0.781, 0.2553], ["H", "9b", 0.1726, 0.4724, 0.4873]], "relaxed_in": "r²SCAN", "starting_structure": "a calculated one from the Materials Project"}, "values": {"mean_charges_e": {"Li": 0.9, "V": 2.25, "O": -1.26, "H": 0.63}, "charges_of_unlike_sites_e": {"O1": -1.14, "O2": -1.34, "O3": -1.34, "O4": -1.13}, "mean_basin_volumes_Å3": {"Li": 3.2, "V": 7.6, "O": 19.2, "H": 1.6}}, "ground_state": {"method": "r²SCAN", "program": "our DFT code", "energy_above_hull_meV_per_atom": 5, "magnetic_order": "none"}, "run_times": {"this_property": ["Our DFT code, r²SCAN single point with Bader charges (26 atoms, 160 k-points): 10 s on 16 vCPUs (AMD EPYC)."]}}